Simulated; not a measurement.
{"formula": "LiYF4", "space_group": "I4_1/a", "property": "an insulator's quasiparticle gap, as photoemission measures it", "method": {"name": "G₀W₀, starting from the crystal as relaxed in r²SCAN", "program": "dft", "settings": {"start": "PBE"}, "as_run": ["G₀W₀ from PBE, by the DFT code, on the structure that r²SCAN relaxed in the DFT code, with the screening's full dependence on frequency and without spin–orbit coupling or phonons."], "by_quantity": ["band gap, least direct gap: G₀W₀ from PBE"], "in_general": "One step of many-body perturbation theory corrects a starting functional's band edges for screened exchange and correlation. Excitons, phonons and spin–orbit coupling, which usually lower absorption edges, are left out. Started from r²SCAN it averaged 0.1 eV above 24 simple solids' measured gaps, and started from HSE06 0.3, scattering by 0.2. From r²SCAN, shallow filled d levels left gaps too narrow, by 1.4 eV in CuCl and 0.5 in ZnO, probably partly because our basis is incomplete. The DFT code calculates the quasiparticle levels. Our own scripts extrapolate them in plane waves and k-points, interpolate the corrections onto the crystal's denser bands, and for heavy atoms may estimate spin–orbit coupling from its effect in r²SCAN.", "caveats": ["One step of GW depends on its start. From PBE it usually leaves gaps too narrow, most with shallow filled d levels, or where it more than doubles PBE's gap."]}, "notes": ["G₀W₀ from PBE, by the DFT code, on the structure that r²SCAN relaxed in the DFT code, with the screening's full dependence on frequency and without spin–orbit coupling or phonons."], "values": {"band_gap_by_G₀W₀_from_PBE_in_eV": 12.11, "least_direct_gap_by_G₀W₀_from_PBE_in_eV": 12.14, "excess_of_the_least_direct_gap_over_the_band_gap_by_G₀W₀_from_PBE_in_eV": 0.03}, "structure": {"origin_choice": 2, "cell": {"a": 5.158, "c": 10.728}, "sites": [["Li", "4a", 0, 0.25, 0.125], ["Y", "4b", 0, 0.25, 0.625], ["F", "16f", 0.1636, 0.0306, 0.7941]], "relaxed_in": "r²SCAN", "starting_structure": "a measured one from the Crystallography Open Database"}, "notes_on_the_results": {"notes": ["Band gap by G₀W₀: 12.11 eV, indirect, from the zone-boundary point k = (0, 0, 1) to Γ. The least direct gap is 12.14 eV, at Γ. Other k-points, in another valley or along a flat band, lie so near an edge in energy that whether the gap is direct is too close to tell. Taken at face value, the valence band is 0.01 eV lower at a point near k = (0.17, 0.17, 1) than at the zone-boundary point k = (0, 0, 1). Here k is in the reciprocal axes of the conventional cell.", "In PBE, G₀W₀'s two edge states lie 8.14 eV apart. With bare exact exchange in place of PBE's exchange and correlation they would lie 20.6 eV apart, so screening takes back 8.5 eV. The quasiparticles' weights Z are 0.79 at the top and 0.88 at the bottom.", "Convergence: 32 k-points, with the screening and the empty bands cut off at 100 eV, give an unconverged 11.37 eV. Extrapolating the mesh, from 16 and 32 points, changes that by −0.01 eV. Extrapolating the basis, by runs with harder PAW files and cutoffs of up to 260 eV on a coarser mesh, and by a remainder that is fitted to higher cutoffs in small cells, changes it by +0.75 eV. The numerical error is about ±0.15 eV, mostly from the basis.", "Spin–orbit coupling changes r²SCAN's gap by under 0.02 eV."], "on_the_method": {"caveats": ["The numerical error is about ±0.15 eV, mostly from the basis."], "uncertainty_of_the_calculation": {"band gap": "0.15 eV"}}}, "run_times": {"this_calculation": ["G₀W₀@PBE quasiparticle energies with their ground state, 5 runs (12 atoms): from 21 s (2×2×2 k-mesh, 366 bands, 100 eV screening cutoff) to 2.2 min (32 k-points, 366 bands, 100 eV screening cutoff) on 4 vCPUs (AMD EPYC), summing to 7.2 min.", "G₀W₀@PBE quasiparticle energies with their ground state (12 atoms, 2×2×2 k-mesh, 1,401 bands, 260 eV screening cutoff): 2.8 min on 16 vCPUs (AMD EPYC).", "r²SCAN single point with band energies (12 atoms, 75 k-points, bands at 4 k-points): 3 s on 4 vCPUs (AMD EPYC).", "r²SCAN+SOC single point with band energies (12 atoms, 75 k-points, with a search for the band edges over many further k-points): 50 s on 16 vCPUs (Intel Xeon).", "Together these used 87 vCPU-minutes."]}}